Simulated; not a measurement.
{"formula": "BaSi4O9", "space_group": "P321", "property": "phonon spectrum", "method": {"name": "harmonic phonons by finite displacements in r²SCAN", "program": "The DFT code for the forces and phonopy 4.13 for the interpolation, with our own scripts for the force constants and sums", "known_error": "In our tests of r²SCAN on insulators without moments, the highest optical frequency at Γ, without any longitudinal shift, was typically 1.3% from the measured one (91 crystals) and the entropy at 298 K 1.2% (62), with nine in ten within about 6 and 4%, but one soft polar mode was 30% too low."}, "notes": ["The force constants are from frozen waves at 6 distinct wavevectors, on a superlattice that is at least 17 Å across.", "The LO–TO splitting is from Born charges and ε∞ found by perturbation theory with r²SCAN.", "The optical frequencies at Γ are without the shift of the longitudinal modes.", "The sums over the modes are given whether or not the crystal survives to each temperature, and leave out anharmonicity and thermal expansion.", "An instability between the calculated wavevectors could be missed, as could a weak one to a uniform strain.", "The Debye temperature is that of a Debye spectrum with the same mean frequency, and can lie far from the usual one, which rests on the sound waves.", "The dispersion's lines are in the reciprocal axes of the conventional cell, and run from Γ up to the wave that doubles the primitive cell. A point with * is interpolated, which is least sure for the lowest branches, and can make a real mode imaginary. At ζ = 0 the longitudinal modes have their shift for that direction. Only the lowest and the highest modes are listed, and … stands for the rest.", "The remaining notes are on the crystal's structure and ground state.", "The measured crystal that matches it was made under high pressure, and may be only metastable at normal pressure.", "A real form can lie above another if it is made at high pressure or temperature. DFT can also misrank two forms, as r²SCAN puts rutile above anatase, and hcp Co above bcc.", "The gap in r²SCAN is typically 20 to 30% too narrow, by our tests."], "values": {"has_imaginary_modes": false, "highest_frequency_cm-1": 1132, "optical_frequencies_at_gamma_cm-1": [58, 58, 68, 87, 98, 98, 104, 113, 124, 125, 125, 158, 162, 162, 164, 167, 167, 191, 206, 206, 218, 218, 231, 231, 248, 248, 257, 257, 267, 267, 276, 284, 288, 294, 294, 304, 304, 315, 333, 333, 352, 359, 368, 379, 379, 392, 400, 400, 413, 450, 450, 460, 460, 463, 463, 488, 488, 492, 499, 499, 503, 505, 505, 518, 519, 519, 519, 521, 521, 529, 538, 538, 569, 569, 585, 592, 593, 602, 602, 603, 608, 608, 632, 654, 654, 654, 683, 686, 690, 690, 736, 742, 754, 754, 778, 778, 888, 888, 910, 910, 914, 927, 927, 937, 957, 961, 961, 971, 972, 973, 973, 991, 991, 1008, 1008, 1018, 1018, 1025, 1027, 1060, 1061, 1061, 1075], "highest_longitudinal_frequency_at_gamma_cm-1": 1105, "frequencies_at_zone_boundary_cm-1": {"M": [48, 55, 56, 68, 73, 82, 86, 91, 101, 104, 104, 115, 118, 128, 130, 142, 144, 164, 186, 191, 195, 211, 214, 223, 226, 228, 231, 237, 244, 245, 250, 262, 266, 283, 290, 295, 302, 303, 306, 316, 317, 324, 339, 345, 354, 365, 367, 373, 394, 396, 403, 443, 448, 454, 458, 461, 465, 477, 479, 490, 490, 493, 501, 501, 510, 514, 514, 517, 519, 521, 522, 524, 526, 534, 540, 574, 579, 581, 592, 593, 602, 612, 613, 619, 625, 630, 640, 652, 668, 669, 672, 684, 686, 733, 742, 748, 787, 791, 800, 888, 892, 906, 917, 924, 929, 939, 954, 954, 957, 968, 972, 976, 983, 986, 987, 999, 1005, 1008, 1010, 1025, 1032, 1038, 1045, 1076, 1084, 1087], "A": [74, 74, 81, 93, 93, 96, 96, 96, 108, 133, 133, 164, 164, 164, 173, 175, 175, 195, 202, 202, 220, 220, 236, 237, 237, 240, 252, 261, 261, 274, 274, 282, 282, 287, 302, 302, 308, 308, 316, 316, 320, 320, 321, 330, 334, 344, 361, 361, 365, 365, 381, 381, 385, 386, 388, 388, 407, 414, 436, 437, 441, 500, 500, 515, 515, 520, 520, 527, 527, 531, 531, 558, 558, 562, 562, 567, 576, 578, 596, 608, 622, 622, 622, 635, 635, 636, 642, 660, 687, 687, 701, 701, 733, 742, 742, 746, 746, 756, 756, 872, 889, 889, 907, 912, 912, 923, 923, 930, 945, 945, 970, 973, 973, 985, 985, 994, 994, 1008, 1021, 1021, 1037, 1045, 1045, 1076, 1112, 1132], "L": [75, 77, 77, 92, 92, 93, 96, 100, 100, 127, 148, 154, 171, 171, 172, 188, 188, 191, 195, 200, 206, 217, 218, 229, 239, 244, 246, 257, 269, 276, 279, 286, 299, 301, 302, 303, 304, 305, 312, 313, 315, 321, 329, 332, 337, 345, 345, 350, 353, 369, 371, 378, 379, 386, 396, 400, 411, 418, 426, 436, 488, 493, 499, 509, 511, 518, 524, 526, 532, 533, 535, 539, 545, 550, 554, 571, 580, 582, 600, 604, 612, 614, 622, 633, 640, 648, 652, 681, 688, 692, 700, 706, 707, 738, 742, 745, 748, 750, 756, 876, 888, 890, 907, 908, 909, 925, 925, 929, 948, 949, 959, 973, 978, 985, 986, 994, 995, 1008, 1021, 1025, 1041, 1042, 1043, 1074, 1118, 1124]}, "dispersion_cm-1": {"(ζ, 0, 0)": {"ζ = 0": [0, 0, 0, 58, 59, 68, 87, 98, 98, 104, 113, 124, 125, 145, 158, 162, 163, 164, "…", 1060, 1060, 1061, 1075, 1081], "ζ = 1/4*": [34, 36, 55, 58, 62, 72, 88, 93, 98, 105, 113, 114, 125, 131, 141, "…", 1045, 1052, 1072, 1082, 1083], "ζ = 1/2": [48, 55, 56, 68, 73, 82, 86, 91, 101, 104, 104, 115, 118, 128, 130, "…", 1038, 1045, 1076, 1084, 1087]}, "(ζ, ζ, 0)": {"ζ = 0": [0, 0, 0, 58, 59, 68, 87, 98, 98, 104, 113, 124, 125, 145, 158, 162, 163, 164, "…", 1060, 1060, 1061, 1075, 1081], "ζ = 1/3*": [49, 55, 55, 68, 68, 77, 93, 93, 99, 108, 108, 115, 118, 122, 122, 159, 159, 163, 175, 175, 190, 214, "…", 1013, 1035, 1035, 1042, 1078, 1087, 1087], "ζ = 1/2": [48, 55, 56, 68, 73, 82, 86, 91, 101, 104, 104, 115, 118, 128, 130, "…", 1038, 1045, 1076, 1084, 1087]}, "(0, 0, ζ)": {"ζ = 0": [0, 0, 0, 58, 58, 82, 89, 98, 98, 104, 117, 124, 125, 125, 160, 162, 162, 164, 167, 167, 191, 206, 206, "…", 1027, 1060, 1061, 1061, 1074, 1105], "ζ = 1/4": [63, 68, 73, 77, 81, 95, 97, 100, 102, 134, 137, 143, 145, 156, 159, "…", 1041, 1059, 1062, 1102, 1120], "ζ = 1/2": [74, 74, 81, 93, 93, 96, 96, 96, 108, 133, 133, 164, 164, 164, 173, 175, 175, 195, 202, 202, 220, 220, 236, "…", 1037, 1045, 1045, 1076, 1112, 1132]}}, "density_of_states": {"bin_width_cm-1": 100, "percent_of_modes": [6, 10, 13, 12, 8, 14, 9, 6, 2, 12, 7, 1]}, "mean_frequency_cm-1": 522, "mean_frequency_by_element_cm-1": {"Ba": 94, "Si": 567, "O": 549}, "debye_temperature_of_the_mean_frequency_K": 1001, "widest_gap_cm-1": 69, "branch_groups": [{"branches": 99, "range_cm-1": [0, 803], "kinetic_energy_percent": {"O": 62, "Si": 29}}, {"branches": 27, "range_cm-1": [872, 1132], "kinetic_energy_percent": {"O": 71, "Si": 29}}], "zero_point_energy_meV_per_atom": 97.0, "vibrational_free_energy_meV_per_atom": {"50 K": 97, "100 K": 96, "200 K": 90, "298 K": 79, "600 K": 14, "1000 K": -123}, "vibrational_entropy_J_per_K_mol_atoms": {"50 K": 0.8, "100 K": 3.1, "200 K": 8.5, "298 K": 13.8, "600 K": 26.8, "1000 K": 38.3}, "isochoric_heat_capacity_J_per_K_mol_atoms": {"50 K": 1.8, "100 K": 5.1, "200 K": 11.0, "298 K": 15.3, "600 K": 21.3, "1000 K": 23.5}, "isochoric_specific_heat_at_298_K_J_per_g_K": 0.545, "mean_on_site_force_constant_N_per_m": {"Ba": 88, "Si": 665, "O": 362}, "rms_displacement_along_one_axis_at_298_K_Å": {"Ba": 0.089, "Si": 0.059, "O": 0.075}, "rms_displacement_along_one_axis_at_0_K_Å": {"Ba": 0.038, "Si": 0.039, "O": 0.052}, "rms_displacement_by_axis_at_298_K_Å": {"Ba": {"c": 0.103, "perpendicular to c": 0.081}, "Si": {"c": 0.058, "perpendicular to c": 0.059}, "O": {"c": 0.076, "perpendicular to c": 0.074}}}, "structure": {"cell": {"a": 11.266, "c": 4.487}, "sites": [["Ba", "3e", 0.3343, 0, 0], ["Si", "1a", 0, 0, 0], ["Si", "2d", "1/3", "2/3", 0.9032], ["Si", "3f", 0.8188, 0, 0.5], ["Si", "6g", 0.1477, 0.6649, 0.4125], ["O", "3f", 0.5289, 0, 0.5], ["O", "6g", 0.0713, 0.1491, 0.7657], ["O", "6g", 0.1114, 0.7863, 0.33], ["O", "6g", 0.186, 0.6018, 0.1308], ["O", "6g", 0.2586, 0.7406, 0.6759]], "relaxed_in": "r²SCAN", "starting_structure": "a measured one from the Crystallography Open Database"}, "ground_state": {"method": "r²SCAN", "program": "dft", "energy_above_hull_meV_per_atom": 30, "magnetic_order": "none"}, "notes_on_the_results": {"notes": ["The zone's boundary is listed only where a wave doubles the cell. The softest mode there has 87% of its kinetic energy on Ba, and moves the atoms mostly along c. Ba moves furthest.", "The remaining notes are on the crystal's structure and ground state.", "The crystal's relaxation began in space group P3 with 42 atoms in the primitive cell, and ended within 0.03 Å of the higher symmetry of space group P321.", "Another structure of this formula, one from the Materials Project in space group P-6c2, lies 21 meV per atom below the crystal."]}, "run_times": {"this_property": ["r²SCAN single point (42 atoms, 32 k-points): 26 s on 4 vCPUs (AMD EPYC).", "r²SCAN single point, 280 runs: from 8 s (42 atoms, 32 k-points) to 75 s (168 atoms, 8 k-points) on 16 vCPUs (AMD EPYC), summing to 2.4 h.", "r²SCAN DFPT permittivity and Born charges with their ground state (42 atoms, 20 k-points, further k-points of its own for the field's response): 3.2 min on 4 vCPUs (Intel Xeon Platinum 8124M).", "phonopy, phonon spectrum and thermal properties from given force constants (42 atoms): 15 s on 4 vCPUs (AMD EPYC).", "phonopy, phonon density of states from given force constants (42 atoms): 7 s on 4 vCPUs (AMD EPYC).", "phonopy, phonon dispersion from given force constants (42 atoms): 2 s on 4 vCPUs (AMD EPYC).", "Together these used 38 vCPU-hours."]}}